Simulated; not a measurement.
{"formula": "C17H15ClCuN2O2", "space_group": "P-1", "property": "band gap", "method": {"name": "HSE06, without phonons or spin–orbit coupling", "program": "dft", "known_error": "In our tests on nine magnetic oxides of copper, HSE06's gap was always wider than the measured one, by 1.4 eV on average."}, "notes": ["Excitations within a partly filled d shell can absorb light far below this gap.", "Coordinates of k are in the reciprocal axes of the conventional cell.", "The remaining notes are on the crystal's structure and ground state.", "r²SCAN binds monovalent Cu in oxides too weakly against divalent Cu and the metal, by about 0.1 eV for each Cu atom in our test against measurement. So it makes Cu₂O unstable against CuO and Cu, though the real one is stable. r²SCAN binds monovalent Cu in halides too weakly against divalent Cu and the metal, by 0.3 to 0.5 eV for each Cu atom in our tests against measurement. So it makes the real CuCl, CuBr and CuI unstable, and halides with less Cu too stable.", "r²SCAN+rVV10 can choose the wrong magnetic order, or give one to a crystal that really has none."], "caution": "The crystal's structure or ground state is in some doubt; see the notes after the results.", "values": {"band_gap_eV": 2.83, "gap_type": "direct", "valence_top_at": "zone-boundary point k = (0.5, 0, 0.5)", "conduction_bottom_at": "zone-boundary point k = (0.5, 0, 0.5)", "least_direct_gap_eV": 2.83, "sizes_of_the_largest_moments_within_atomic_spheres_μB": {"Cu": 0.74}}, "structure": {"cell": {"a": 7.307, "b": 8.948, "c": 11.867, "alpha": 85.41, "beta": 72.03, "gamma": 84.59}, "sites": [["N", "2i", 0.169, 0.407, 0.2914], ["N", "2i", 0.2639, 0.5691, 0.0894], ["H", "2i", 0.0104, 0.0005, 0.3159], ["H", "2i", 0.035, 0.1261, 0.4941], ["H", "2i", 0.0559, 0.0223, 0.0952], ["H", "2i", 0.1399, 0.179, 0.9043], ["H", "2i", 0.1344, 0.3838, 0.4709], ["H", "2i", 0.2584, 0.4182, 0.7929], ["H", "2i", 0.2747, 0.6159, 0.6202], ["H", "2i", 0.3187, 0.9873, 0.7937], ["H", "2i", 0.359, 0.6765, 0.8018], ["H", "2i", 0.3563, 0.7645, 0.9978], ["H", "2i", 0.3914, 0.7873, 0.6064], ["H", "2i", 0.4568, 0.1186, 0.2473], ["H", "2i", 0.4648, 0.9693, 0.8911], ["H", "2i", 0.4802, 0.9284, 0.423], ["H", "2i", 0.4734, 0.3824, 0.4456], ["Cu", "2i", 0.2457, 0.6198, 0.2553], ["C", "2i", 0.0539, 0.1148, 0.3096], ["C", "2i", 0.0676, 0.1822, 0.4067], ["C", "2i", 0.0971, 0.1366, 0.091], ["C", "2i", 0.1005, 0.1954, 0.1987], ["C", "2i", 0.1246, 0.3294, 0.3949], ["C", "2i", 0.1458, 0.2206, 0.9864], ["C", "2i", 0.1575, 0.3423, 0.1949], ["C", "2i", 0.2047, 0.3695, 0.9808], ["C", "2i", 0.2095, 0.4296, 0.0857], ["C", "2i", 0.2612, 0.4611, 0.8755], ["C", "2i", 0.3154, 0.603, 0.8808], ["C", "2i", 0.3145, 0.6538, 0.9898], ["C", "2i", 0.3631, 0.7158, 0.4441], ["C", "2i", 0.389, 0.6836, 0.5645], ["C", "2i", 0.4209, 0.8503, 0.381], ["C", "2i", 0.4372, 0.8807, 0.2611], ["C", "2i", 0.4662, 0.9803, 0.7988], ["O", "2i", 0.2949, 0.6114, 0.4059], ["O", "2i", 0.3816, 0.7997, 0.1963], ["Cl", "2i", 0.0843, 0.2552, 0.6938]], "relaxed_in": "r²SCAN+rVV10", "starting_structure": "a measured one from the Crystallography Open Database"}, "ground_state": {"method": "r²SCAN+rVV10", "program": "dft", "energy_above_hull_meV_per_atom": 193, "band_gap_eV": 1.49, "magnetic_order": "antiferromagnetic", "kind_of_order_is_decided_in_this_method": false}, "notes_on_the_results": {"notes": ["The valence bands are as high at the zone-boundary point k = (0.5, 0, 0), to within 0.01 eV.", "The remaining notes are on the crystal's structure and ground state.", "The magnetic order is undecided, since the lowest states are too close to rank with confidence."]}, "run_times": {"this_property": ["HSE06 single point with band energies (76 atoms, 12 k-points, bands at 6 k-points, spin-polarised): 2.2 min on 32 vCPUs (Intel Xeon)."]}}